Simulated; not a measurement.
{"what": "Modifying a surface, as before an etch: added HCl, on GaN(10-10), with one OH on each top Ga and one H on each top N", "coverage": "8 HCl molecules in the cell, which is 8.1 per nm², or 4/3 for each (1×1) cell of the unreconstructed face", "series": "The coverage changes, through 1, 2, 4, 6 and 8 in the cell.", "method": "Plane-wave PAW DFT in our DFT code, with a smooth cutoff centred on 570 eV, a Γ-centred 2×2 mesh, a dipole correction, and Gaussian smearing of 0.02 eV, extrapolated to zero. Slabs and gases were relaxed in r²SCAN+rVV10. RPBE, rev-vdW-DF2 and HSE06 are single points on the r²SCAN+rVV10 structures and lattice, and of those only rev-vdW-DF2 has dispersion. The cell keeps the untreated lattice, so a modified layer can be strained. Energies have no zero-point, thermal or spin–orbit terms, and none is a barrier. Each slab's energy had a search for lower electronic states, spin-polarised ones included (a lighter one in HSE06). Each gas is the lowest of a few shapes, in each functional's own lowest spin, which needn't be the measured ground state.", "starting_surface": "Ga₄₈H₂₄N₄₈O₁₂, over 98.6 Å². The slab was cut from the bulk crystal, with 4 bilayers and the same ending on its back. That and the lowest 2 bilayers are held. The best arrangements from annealing with the learned potential PET-MAD-S were at most 0.01 eV lower in DFT.", "search": "Basin hopping with short anneals, on the learned potentials PET-MAD-XS and PET-MAD-S (1.6), which have no spin, tried 16,292 structures, with the added atoms on the surface, in its bonds and beneath it. From the lowest, 200 more were tried on another learned potential. The lowest structures at a neighbouring coverage (after a further search) and with other added elements were also tried here, first on a learned potential. The structure shown was missed by this coverage's own search, and found by a further search from a neighbouring coverage's lowest. The surface's own atoms could move, but none was added or lost. A structure didn't count if a molecule had come off (but for a hydride that hydrogen bonds hold), if two like added atoms had bonded, if one lay among the held atoms, or if it stood over 6 Å above the starting top. DFT calculated 25 of them and relaxed 20, with PET-MAD-S choosing the optimiser's steps. The lowest in this cell needn't be the real surface's form, nor one that it can reach.", "known_errors": "This surface's values haven't been checked against measurements. On elemental metals, r²SCAN+rVV10 overbound 14 measured adatoms by a mean 12% of their bonds (0.41 eV), and RPBE erred by 5%. Against nine measured enthalpies of reactions among main-group gases, the bare electronic energies were off by a mean 2% (0.16 eV) in r²SCAN+rVV10, 8% in RPBE, 5% in rev-vdW-DF2 and 2% in HSE06. Against four of tungsten's fluorides, which also lack spin–orbit coupling, r²SCAN+rVV10 overbound by a mean 7% (0.9 eV). Removal energies haven't been checked against measurements, and aren't etch rates. They can jump by several eV between coverages, with how well the hole heals. Of about 1,600 whose remaining atoms another calculation also reached, a fifth were over 10% lower with the rest in its lowest known form. RPBE's removal energies can be far below the others'. In one test each on Si, TiN and HfO₂, relaxing the slabs in RPBE at its own volume raised them by 1, 5 and 19% (up to 0.65 eV), which closed under a fifth of that difference. A second search, twice as hard and from another seed, ended over 0.05 eV a cell above or below the first in 3 of 78 plain overlayers, and in 33 of 76 rebuilt layers. Those 33 differed by a median 3% of the mean reaction energy (0.04 eV), and four by over 10%. On the same structures and one k-point, VASP differed from our DFT code by a mean 0.7% in both 173 reaction energies (0.01 eV) and 100 removal energies (0.03 eV). Lower structures can still have been missed. A rebuilt layer's shift of levels depends on the structure that its search ended in, which all the methods share. In 76 such layers a second search moved it by a mean 22% (0.24 eV) in r²SCAN+rVV10, and by up to 2 eV, with a change of sign. It moved 78 plain overlayers' shifts by a mean 4%, and seven of those by 0.05 to 0.5 eV.", "lowest_structure_in_r²SCAN+rVV10": "Back bonds broken in the cell: 6 (6 of them to the starting surface's bridging OH, NHₓ or F). Added atoms that lie beneath a neighbour, other than H on N, O or a halogen: 0. Still whole: 0 of the 8 HCl. Formed, and still on the surface: 2 H₂O, 1 H₃O⁺ and 2 NH₄⁺.", "reaction_energies_eV (negative is downhill)": [{"reaction": "HCl(g) → HCl(surface, split or whole)", "mean_from_the_starting_surface": {"r²SCAN+rVV10": -1.16, "RPBE": -0.73, "rev-vdW-DF2": -1.07, "HSE06": -0.96}, "methods_on_its_sign": "they agree", "mean_from_6_to_8_in_the_cell": {"r²SCAN+rVV10": -0.9, "RPBE": -0.74, "rev-vdW-DF2": -0.88, "HSE06": -0.85}}], "taking_off_an_atom": {"about": "The energy to take one atom of the surface into the gas, alone or with ligands from within 5 Å. PET-MAD-S ranked up to 12 unlike atoms that have enough within that reach, mostly with only their own and the nearest others, and DFT relaxed what the easiest of those left behind. That had no further search, so each value is an upper bound on its reaction's energy in this cell. A lone atom was taken from a modified site. Bonds and moves are net changes, since a like atom can drop into the hole. Only these products were tried.", "from_this_surface": [{"leaves_as": "GaCl₃(g)", "its_unpaired_electrons_in_r²SCAN+rVV10": 0, "energy_eV": {"r²SCAN+rVV10": 2.99, "RPBE": 1.49, "rev-vdW-DF2": 2.69, "HSE06": 2.25}, "methods_on_the_sign": "they agree", "bonds_cut": {"Ga–O": 1, "Ga–N": 2}, "net_bonds_gained_by_the_rest": {"Ga–O": 1, "Ga–Cl": -1}, "its_ligands": "It had 1 of its 3 ligands, and took 2 from other atoms.", "atoms_tried": 7, "largest_move_of_the_rest_Å": 5.12}, {"leaves_as": "NH₃(g)", "its_unpaired_electrons_in_r²SCAN+rVV10": 0, "energy_eV": {"r²SCAN+rVV10": 2.0, "RPBE": 2.04, "rev-vdW-DF2": 1.97, "HSE06": 2.09}, "methods_on_the_sign": "they agree", "bonds_cut": {"N–H": 1}, "net_bonds_gained_by_the_rest": {"Cl–H": 1}, "its_ligands": "It had 3 of its 3 ligands already.", "atoms_tried": 2, "largest_move_of_the_rest_Å": 1.99}]}, "the_modified_layer": {"about": "All in r²SCAN+rVV10, as means over each group. For the surface's own atoms, two numbers are the values before and after the modification. Bonds are judged by distance. A back bond joins two of the starting surface's atoms, other than H and terminal groups, and counts as broken once it's 25% longer or another atom has gone into it. ICOHP (more negative for a stronger covalent bond, and not a bond energy) and the bond order ICOBI come from our DFT code's own, still provisional projection, and compare only between bonds of the same elements. Bader's charges are left out where their basins are in doubt. Löwdin's depend on the projection, and show only trends. The starting surface already has atoms like the added ones, so which count as added, here and in the structure, goes only by matching their places, and differs from the net change. That also counts any contact that has only slipped across our limit for a bond, with hardly a move.", "added_atoms": [{"atoms": "5 Cl, bonded to 1 Ga", "height_over_those_Å": 2.08, "Bader_charge_e": -0.61, "Löwdin_charge_e": -0.24, "Cl–Ga": {"length_Å": 2.156, "ICOHP_eV": -7.09, "ICOBI": 0.88}}, {"atoms": "3 Cl, held by hydrogen bonds alone", "Bader_charge_e": -0.77, "Löwdin_charge_e": -0.61}, {"atoms": "5 H, bonded to 1 N", "height_over_those_Å": 0.32, "Bader_charge_e": 0.48, "Löwdin_charge_e": 0.36, "H–N": {"length_Å": 1.032, "ICOHP_eV": -8.43, "ICOBI": 0.79}}, {"atoms": "3 H, bonded to 1 O", "height_over_those_Å": -0.11, "Bader_charge_e": 0.62, "Löwdin_charge_e": 0.38, "H–O": {"length_Å": 1.001, "ICOHP_eV": -8.42, "ICOBI": 0.68}}], "net_change_in_the_count_of_H_atoms, by_their_bonds_to_atoms_other_than_H": {"H on N": 6, "H on O": 2}, "lowest_and_highest_added_atom_over_the_starting_top_Å": [-0.16, 3.28], "mean_distance_to_the_nearest_like_added_atom_Å": {"H": 1.81, "Cl": 3.51}, "the_surface's_atoms": [{"atoms": "5 Ga, bonded to 1 Cl of the added atoms", "rise_Å": 0.01, "Bader_charge_e": [1.75, 1.69], "change_of_Löwdin_charge_e": -0.12, "back_bonds_an_atom": {"before": 3.0, "kept": 2.6, "broken": 0.4}, "kept_back_bonds": {"to": "N", "length_Å": [1.945, 1.944], "ICOHP_eV": [-5.52, -5.51], "ICOBI": [0.643, 0.651]}}, {"atoms": "1 lifted N, bonded to 2 H of the added atoms", "rise_Å": 4.17, "Bader_charge_e": [-1.51, -1.12], "change_of_Löwdin_charge_e": 0.28, "back_bonds_an_atom": {"before": 3.0, "kept": 0.0, "broken": 3.0}}, {"atoms": "1 lifted N, bonded to 3 H of the added atoms", "rise_Å": 4.91, "Bader_charge_e": [-1.51, -1.12], "change_of_Löwdin_charge_e": 0.28, "back_bonds_an_atom": {"before": 3.0, "kept": 0.0, "broken": 3.0}}, {"atoms": "1 O, bonded to 1 H of the added atoms", "rise_Å": 1.03, "Bader_charge_e": [-1.26, -1.24], "change_of_Löwdin_charge_e": 0.07}, {"atoms": "1 lifted O, bonded to 2 H of the added atoms", "rise_Å": 4.01, "Bader_charge_e": [-1.26, -1.24], "change_of_Löwdin_charge_e": 0.21}], "broken_back_bonds_in_the_cell": 6, "held_by_hydrogen_bonds_alone": {"H₂O": 2, "NH₄⁺": 2, "H₃O⁺": 1, "Cl⁻": 3}}, "levels_eV": {"about": "The edges are the highest filled and lowest empty levels on the mesh, from the vacuum over the top face. The whole slab's are often states of its untreated back, so the upper half's take only levels with a third or more of their weight above about the starting slab's middle, and can jump by 1 eV or more as a level crosses that share. They are a thin slab's, which may be surface states, and aren't the bulk's ionisation energy or electron affinity.", "edges": {"r²SCAN+rVV10": {"before": {"whole_slab": [-6.52, -3.6], "upper_half": [-6.52, -3.6]}, "after": {"whole_slab": [-7.16, -4.82], "upper_half": [-7.16, -4.82]}}, "HSE06": {"before": {"whole_slab": [-7.1, -3.27], "upper_half": [-7.1, -3.27]}, "after": {"whole_slab": [-7.78, -4.51], "upper_half": [-7.78, -4.51]}}}, "rise_of_the_vacuum_level_over_the_held_atoms'_potential": {"r²SCAN+rVV10": 1.23, "RPBE": 1.19, "rev-vdW-DF2": 1.16, "HSE06": 1.24}}, "other_structures": {"others_that_r²SCAN+rVV10_relaxed_to_within_0.01_to_0.2_eV_a_cell": 3, "some_with_other_sites_or_bonds (which needn't be the next lowest)": [{"r²SCAN+rVV10_energy_above_this_one_eV_a_cell": 0.28, "added_atoms": "8 Cl bonded to 1 Ga; 6 H bonded to 1 N; 2 H bonded to 1 O. Broken bonds of the surface's own: 9."}, {"r²SCAN+rVV10_energy_above_this_one_eV_a_cell": 0.54, "added_atoms": "7 Cl bonded to 1 Ga; 5 H bonded to 1 N; 3 H bonded to 1 O; 1 Cl held by hydrogen bonds alone. Broken bonds of the surface's own: 6."}, {"r²SCAN+rVV10_energy_above_this_one_eV_a_cell": 2.23, "added_atoms": "8 H bonded to 1 O; 4 Cl bonded to 1 Ga; 4 Cl held by hydrogen bonds alone. Broken bonds of the surface's own: 0."}]}, "structure": {"about": "Relaxed in r²SCAN+rVV10, in Cartesian Å, and without its 90 deepest atoms.", "cell": [[10.845, 0.0, 0.0], [-4.937, 9.095, 0.0], [0.0, 0.0, 33.0]], "added": ["H 0.06 0.59 18.80", "H 7.80 4.77 18.65", "H -1.84 5.93 18.60", "H -0.96 1.82 18.57", "Cl 5.90 7.84 18.28", "H -3.46 6.38 18.28", "Cl 0.52 5.96 18.18", "H 2.68 8.95 17.85", "H 3.85 7.75 17.79", "Cl 8.24 2.22 17.62", "H -1.43 3.69 16.44", "Cl 2.92 4.46 15.51", "Cl -2.15 7.42 15.50", "Cl 0.67 9.09 15.49", "Cl 6.10 5.31 15.41", "Cl 0.51 2.13 15.35"], "others": ["O -0.10 1.57 19.04", "H 0.68 2.21 18.70", "H 1.35 4.07 18.37", "O 1.68 3.14 18.32", "N -2.74 5.64 18.21", "H 2.16 7.33 17.73", "N 2.89 8.02 17.47", "H 1.95 3.02 17.41", "H -2.54 5.41 17.22", "H -0.56 4.98 16.60", "H 2.91 8.14 16.45", "O -1.29 4.58 16.07", "H 8.64 1.14 15.74", "O 8.63 0.58 14.94", "H -0.90 4.90 14.32", "H 7.11 3.48 14.28", "H 4.64 8.12 14.22", "H 1.58 0.47 14.17", "Ga 8.24 1.44 13.41", "Ga 5.77 6.04 13.40", "Ga 2.95 4.57 13.37", "Ga 0.18 2.98 13.37", "Ga 5.42 0.02 13.36", "Ga -2.30 7.57 13.36", "N 7.31 3.15 13.32", "N -0.72 4.70 13.32", "N 4.83 7.73 13.29", "N 1.73 0.18 13.20", "O 2.05 6.23 13.08", "O 4.51 1.67 13.07", "Ga -2.46 4.53 12.46", "N -0.59 7.78 12.45", "N 4.65 4.74 12.45", "N -3.38 6.24 12.45", "N 1.88 3.25 12.44", "Ga 0.30 6.07 12.42", "N 7.11 0.19 12.42", "Ga 5.60 3.05 12.41", "N 9.91 1.71 12.41", "Ga 10.83 0.01 12.41", "Ga 3.12 7.61 12.39", "Ga 2.78 1.55 12.37"]}, "run_times": ["r²SCAN+rVV10 relaxation of the starting surface in our DFT code, with other functionals' single points (132 atoms): 1,837 s on 16 vCPUs (Intel Xeon).", "r²SCAN+rVV10 relaxations of a gas in our DFT code, with other functionals' single points, 3 runs (2 to 4 atoms): 56 to 291 s each on 8 vCPUs (AMD EPYC).", "relaxations with the treatment undone, on the learned potential PET-MAD-S (1.6): 42 s on 16 vCPUs (AMD EPYC 9755).", "HSE06 single points in our DFT code, from r²SCAN+rVV10's states, 2 runs (132 to 148 atoms): 40 to 95 s each on one H100.", "basin hopping on the learned potentials PET-MAD-XS and PET-MAD-S (1.6), 4 runs (148 atoms): 3,446 to 5,546 s each on 16 vCPUs (AMD EPYC, Intel Xeon).", "random changes to structures, with no calculation: 8 s on 4 vCPUs (Intel Xeon).", "relaxations with a learned potential, and not DFT, 5 runs (148 atoms): 2 to 41 s each on one shared H100.", "r²SCAN+rVV10 relaxations of a coverage's candidates in our DFT code, with other functionals' single points, 3 runs (148 atoms): 509 to 2,699 s each on 16 vCPUs (AMD EPYC, AMD EPYC 9755).", "r²SCAN+rVV10 relaxations of the surfaces that products leave behind, in our DFT code, with other functionals' single points (144 atoms): 3,244 s on 16 vCPUs (AMD EPYC 9755)."]}